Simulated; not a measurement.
{"formula": "Ho3CuSnS7", "space_group": "P6_3", "property": "effective masses", "method": {"name": "r²SCAN without spin–orbit coupling or phonons, as the bare bands' conductivity masses, averaged over each edge's carriers at 300 K", "program": "Our DFT code and BoltzTraP2 26.3.1", "known_error": "We have no test with 4f electrons in the core, and in our tests against HSE06 with spin–orbit coupling, r²SCAN's mean masses were 8% off for the electrons of 12 semiconductors and 13% off for the holes of nine, which were mostly too light."}, "notes": ["A carrier's mass is the harmonic mean over directions.", "The distance to the next band is the least at one k-point, among the states within 0.1 eV of the edge.", "Real 4f levels, which are left out, can lie within the gap, and then take the place of a band edge.", "Coordinates of k are in the reciprocal axes of the conventional cell.", "The remaining notes are on the crystal's structure and ground state.", "Ho is calculated as trivalent, with its 4f electrons held in the core, so their moment and levels are left out. Its PAW file is pslibrary's, regenerated with an added f projector that was set by agreement with VASP.", "r²SCAN puts Cu's and Ag's filled d levels too high, so such a compound's gap is typically 0.6 to 1.1 eV too narrow, and can close.", "The ground state's values with spin–orbit coupling are our DFT code's without it, plus the changes that VASP finds in r²SCAN, since our DFT code can't add it with our PAW files that hold 4f electrons in the core."], "structure": {"cell": {"a": 9.67, "c": 6.24}, "sites": [["Ho", "6c", 0.1542, 0.3603, 0], ["Cu", "2a", 0, 0, 0.1189], ["Sn", "2b", "1/3", "2/3", 0.4354], ["S", "2b", "1/3", "2/3", 0.8172], ["S", "6c", 0.082, 0.5599, 0.2533], ["S", "6c", 0.1178, 0.2621, 0.5842]], "relaxed_in": "r²SCAN", "starting_structure": "a calculated one from the Materials Project"}, "values": {"electron_mass_mₑ": 0.71, "electron_masses_by_direction_mₑ": {"in the ab plane": 1.4, "along c": 0.36}, "electron_density_of_states_mass_mₑ": 1.3, "effective_density_of_conduction_states_at_300_K_per_cm3": 3.8e+19, "conduction_bottom_at": "near k = (0, 0, 0.36)", "distance_to_the_next_conduction_band_eV": 0.34, "hole_mass_mₑ": 1.3, "hole_masses_by_direction_mₑ": {"in the ab plane": 1.0, "along c": 2.7}, "hole_density_of_states_mass_mₑ": 1.9, "effective_density_of_valence_states_at_300_K_per_cm3": 6.6e+19, "valence_top_at": "near k = (0, 0, 0.36)", "distance_to_the_next_valence_band_eV": 0.0}, "ground_state": {"method": "r²SCAN", "program": "our DFT code", "energy_above_hull_meV_per_atom": 21, "magnetic_order_without_4f_moments": "none"}, "run_times": {"this_property": ["Our DFT code, r²SCAN single point with band energies, 6 runs (24 atoms, 36 k-points): from 18 s (bands at 20 k-points) to 91 s (bands at 320 k-points) on 16 vCPUs (AMD EPYC), summing to 6.6 min.", "Our DFT code, r²SCAN single point with band energies (24 atoms, 36 k-points, bands at 2 k-points): 28 s on 4 vCPUs (AMD EPYC).", "BoltzTraP2, band interpolation and Boltzmann transport (24 atoms, 6 bands, 617 irreducible k-points): 20 s on 4 vCPUs (AMD EPYC).", "Together these used 1.8 vCPU-hours."]}}